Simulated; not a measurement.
{"step": "WBr5* → WBr4* + Br*", "covered_by": "Si*, 18 in the cell, or 14.5 a nm²", "face": "tetragonal WSi₂(112)", "about": "Part of a network of reactions for the thermal atomic layer deposition of WSi2 on itself. The slab was cut from the crystal at rev-vdW-DF2's lattice (a = 3.226, c = 7.858 Å), and is 8.4 Å thick, with its lowest 57% of atoms held and Si outermost. In rev-vdW-DF2 it had the lowest surface energy of 19 endings of 9 low-index faces that aren't polar, each in its smallest cell, at chemical potentials midway between those of the film's equilibria with its two neighbouring solids. In rev-vdW-DF2's tests of this slab with Cl, CO and an adatom, a finer k-mesh than the energies' moved an energy of adsorption by up to 0.005 eV (0.3%), a wider cell (where the site was the same) by 0.04 eV (2.4%), and more held layers by 0.09 eV (5.5%), where the percentages are of those energies' mean size. Its outer atoms shift off their symmetric places, in patterns that lie within 0.02 eV a cell of one another. The film is taken to be this form of the crystal, though it may grow in another, or be amorphous.", "method": "Plane-wave PAW DFT in our DFT code. rev-vdW-DF2 made the structures and vibrations, from starts that learned potentials proposed, and r²SCAN+rVV10, optB88-vdW and RPBE are single points on those structures. optB88-vdW is close kin to rev-vdW-DF2, so their agreement shows little. RPBE has no dispersion, so it binds large fragments too weakly, to the slab and to each other. A star marks what is adsorbed. Energies are electronic, with no zero-point energy unless they say so. PET-MAD ran with D3 dispersion. The slab is W24Si60, with its lowest 48 atoms held, in a cell of 1.24 nm² by 27.5 Å, with a dipole correction. Its k-mesh is 2×2 shifted for structures and 3×3 for energies, which are extrapolated from a Gaussian smearing of 0.2 eV. Each energy had a search for lower electronic states. rev-vdW-DF2's also tested for a magnet, and the other methods have spin only where it found one. In a bond or a structure the slab's atoms are marked (s) and the layer's (l), and z is from the slab's highest atom under the layer alone. Atoms count as bonded within 1.22 times the sum of their covalent radii plus 0.1 Å, and hollows of different stacking aren't told apart. Wavenumbers are with the slab held still, so by the reduced mass the stretch of a bond to one of its atoms is too low, by up to about half where that atom is much the lighter. The layer is held still too, so the stretch of a heavy atom's bond to one of its light atoms can be several times too low. The layer serves as the surface. Its atoms stay near their places in the lowest arrangement found in which all touch the slab, and none of the slab's moves by over about 1.8 Å. Each energy is taken against that layer alone. Whatever the equation names is added to the whole layer. Whether such a layer would form, or last at a process's temperature, isn't tested here. Each reactant and product is at its lowest found, in a cell of its own with the whole layer.", "the_layer_alone_in_rev-vdW-DF2": {"copies_by_their_bonds": {"Si to 1 Si": 7, "Si to 2 Si and 1 W": 6, "Si to 2 Si": 2, "Si to 1 Si and 1 W": 1, "Si to 3 Si and 1 W": 1, "Si to 3 Si": 1}, "contacts_of_bonding_length_between_copies": {"Si–Si": 27}, "it_rebuilds_the_face": "It moves atoms of the slab by up to about 1.4 Å."}, "search": "The learned potential PET-MAD began 18 scans and 40 guesses with the bonds half made, and refined the lowest. DFT tried 2 of its lowest paths, and a lower one may exist. Moves between sites are taken to be faster than the step.", "known_errors": ["Against 15 barriers of small molecules on Ru, Rh, Ir and NiAl, derived from measurements (three are those of functionals that match molecular beams, one of them RPBE), the mean absolute error was 0.41 eV (46% of the mean size) in rev-vdW-DF2, 0.50 (55%) in r²SCAN+rVV10, 0.35 (39%) in optB88-vdW and 0.16 (18%) in RPBE. On average rev-vdW-DF2 put the 7 from the gas 0.56 eV (77%) too low, the 5 splittings on the surface 0.29 eV (31%) too low and the 3 recombinations 0.28 eV (22%) too high. In rev-vdW-DF2, 29 differences between them of over 0.2 eV (0.87 on average) were 58% off, and 86% had the right sign. So rev-vdW-DF2 missed our pass mark (0.2 eV and 25%, with differences under 50% off and 85% right in sign). RPBE met it. Trends between faces are barely tested. No measured case had a halogen, a precursor or a large ligand, or was on Mo or a silicide.", "In all 26 whole reactions that were checked against tabulated enthalpies (of metal halides, carbonyls and RuO₄), all four methods put the way from the gaseous precursor to the film too far uphill, by a mean 1.6 to 1.9 eV a molecule (47% to 57% of the mean size). Their spread doesn't show this error, and how it's shared among the steps is unknown.", "That check is of clean faces. Among spectators only two values were checked, water's binding among O on Ru and CO's barrier to burning among O on Rh (with 0.44 of a layer, against the measured 0.5), and the mean absolute error was 0.18 eV (20% of the mean size) in rev-vdW-DF2, 0.33 (37%) in r²SCAN+rVV10, 0.18 (21%) in optB88-vdW and 0.27 (30%) in RPBE. These are too few for a pass.", "A lower arrangement may exist. A fragment that is no step's reactant has seldom had such a start.", "Of 161 random states and tops on covered faces, a search twice as long from another seed found one lower by over 0.1 eV for 29 (18%), by 1.12 eV at most, and only a higher one for 25. It found one for 1 of the 2 that had none.", "In 14 random cases with no spin in the narrower cells, VASP's r²SCAN+rVV10 gave the saddles' heights over their two ends within 0.008 eV of this program's on average (1.0% of their mean size), and 0.04 eV at worst."], "outcome": "The top is a saddle that was converged on DFT's forces, with a negative curvature along its mode. DFT relaxations from its two sides gave the structures before and after it. Those could stop at 0.05 eV/Å, so either may be a shelf and no true minimum.", "top_above_the_reactants_eV": {"clean": {"rev-vdW-DF2": 0.11, "r²SCAN+rVV10": 0.09, "optB88-vdW": 0.09, "RPBE": -0.02}}, "top_above_the_free_molecule_eV": {"covered": {"rev-vdW-DF2": -2.79, "r²SCAN+rVV10": -3.14, "optB88-vdW": -2.87, "RPBE": -0.98, "range": "2.16 eV, 88% of their mean size (0.35 eV without RPBE)", "signs": "agree"}, "clean": {"rev-vdW-DF2": -3.3, "r²SCAN+rVV10": -3.66, "optB88-vdW": -3.29, "RPBE": -1.77}}, "rates": {"about": "By transition-state theory, at kT/h over the highest in free energy of the top and the two sides, with no tunnelling, diffusion or count of equivalent paths. Where two fragments meet, a constant is per site, and is to be multiplied by both coverages. The adsorbate's atoms vibrate harmonically on a rigid slab, with imaginary modes and those under 50 cm⁻¹ raised to that, which understates the entropy of what is loosely bound. They leave out the layer's own vibrations and the entropy of its arrangements. The products apart have no energy here, so no rise to them is counted.", "°C": [200, 300, 400], "from_the_gas": {"about": "Of an ideal gas that is trapped at every collision, and then either leaves or takes this step, on 15 sites a nm².", "collisions_per_site_and_s_at_10_Pa": [3300.0, 3000.0, 2800.0], "log10_chance_per_collision": {"rev-vdW-DF2": [0.0, 0.0, 0.0], "r²SCAN+rVV10": [0.0, 0.0, 0.0], "optB88-vdW": [0.0, 0.0, 0.0], "RPBE": [0.0, 0.0, 0.0], "range": [0.0, 0.0, 0.0], "range_without_RPBE": [0.0, 0.0, 0.0]}}}, "in_rev-vdW-DF2": {"apart": {"WBr5*": "W to 2 Si; Br to 1 Si (×3)", "Br*": "Br to 1 Si"}, "along_the_path": {"before": {"eV_against_the_top_on_the_structures_mesh": -0.46, "parting_W1–Br3_Å": 2.65, "bonded": "W to 2 Si; Br to 1 Si (×3)"}, "top": {"eV_against_the_top_on_the_structures_mesh": 0.0, "parting_W1–Br3_Å": 3.86, "bonded": "W to 2 Si; Br to 1 Si (×3)"}, "after": {"eV_against_the_top_on_the_structures_mesh": 0.0, "parting_W1–Br3_Å": 3.98, "bonded": "W to 2 Si; Br to 1 Si (×3)"}}, "at_the_top": {"bonds_to_the_slab_Å": {"W1–Si(l)": [2.55, 2.55], "Br3–Si(l)": [2.36], "Br5–Si(l)": [2.54], "Br6–Si(l)": [2.46]}, "own_bonds_Å": {"W1–Br2": 2.45, "W1–Br4": 2.47, "W1–Br5": 2.62, "W1–Br6": 2.68}, "bader_charge_e": -1.25, "bader_charges_e": {"W1": 1.15, "Br2": -0.43, "Br3": -0.58, "Br4": -0.42, "Br5": -0.47, "Br6": -0.51}, "work_function_eV": {"the_layer_alone": 4.77, "with_it": 5.15}, "moment_of_the_cell_μB": 1.5, "wavenumbers_cm-1": "16i 32 38 43 50 63 75 80 88 96 111 128 130 147 152 155 213 232", "structure_Å": "W1 0.00 0.00 3.82; Br2 -1.29 -2.07 4.01; Br3 -2.62 2.84 3.92; Br4 -0.67 0.56 6.13; Br5 2.23 -1.37 3.84; Br6 1.52 2.18 4.15; Si(l) -1.46 1.50 2.36; Si(l) 0.51 -0.12 1.33; Si(l) 2.74 -2.73 1.75; Si(l) 1.55 3.63 2.16"}}, "doubts": ["Some of these results are doubtful; see the notes after them."], "notes_on_the_results": {"doubts": ["On PET-MAD 12 of 112 starts of WBr5* broke up, so it may split as it lands. Its state is only the lowest that stayed whole."]}, "run_times": ["a search for a fragment's layers with the learned potential PET-MAD (113 atoms): 3,032 s on 16 vCPUs (AMD EPYC).", "anneals by molecular dynamics, and relaxations with a learned potential, and not DFT (102 atoms): 103 s on one shared H100.", "relaxations with a learned potential, and not DFT (102 atoms): 2 s on one shared H100.", "rev-vdW-DF2 relaxation of a slab in our DFT code, 5 runs (102 atoms): 54 to 216 s each on 16 vCPUs (AMD EPYC, Intel Xeon).", "rev-vdW-DF2 single point on a slab in our DFT code, with a search for lower electronic states, 3 runs (102 atoms): 28 to 286 s each on 16 vCPUs (AMD EPYC).", "a search for a fragment's poses with the learned potential PET-MAD (108 atoms): 1,271 s on 16 vCPUs (AMD EPYC).", "a search for a step's saddles with the learned potential PET-MAD (108 atoms): 849 s on 16 vCPUs (AMD EPYC).", "rev-vdW-DF2 search for a saddle and its ends in our DFT code, with the learned potential PET-MAD choosing the steps (108 atoms): 1,124 s on 16 vCPUs (AMD EPYC).", "r²SCAN+rVV10 single point on a slab in our DFT code, with a search for lower electronic states (102 atoms): 154 s on 16 vCPUs (AMD EPYC).", "optB88-vdW single point on a slab in our DFT code, with a search for lower electronic states (102 atoms): 45 s on 16 vCPUs (AMD EPYC).", "RPBE single point on a slab in our DFT code, with a search for lower electronic states (102 atoms): 51 s on 16 vCPUs (AMD EPYC).", "rev-vdW-DF2 single point on a slab in our DFT code, with a search for lower electronic states (108 atoms): 169 s on 32 vCPUs (AMD EPYC).", "r²SCAN+rVV10 single point on a slab in our DFT code, with a search for lower electronic states (108 atoms): 242 s on 32 vCPUs (AMD EPYC).", "optB88-vdW single point on a slab in our DFT code, with a search for lower electronic states (108 atoms): 207 s on 32 vCPUs (AMD EPYC).", "RPBE single point on a slab in our DFT code, with a search for lower electronic states (108 atoms): 100 s on 32 vCPUs (AMD EPYC).", "rev-vdW-DF2 force constants of an adsorbate by finite differences in our DFT code (108 atoms): 849 s on 16 vCPUs (AMD EPYC)."]}